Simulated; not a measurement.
{"step": "Al(CH3)3* + NiCl2* → Al(CH3)3Cl* + NiCl*", "face": "NiAl(110)", "about": "Part of a network of reactions for the thermal atomic layer deposition of NiAl on itself. The slab was cut from the crystal at rev-vdW-DF2's lattice (a = 2.881 Å), and is 6.2 Å thick, with its lowest 50% of atoms held and Al and Ni outermost. In rev-vdW-DF2 it had the lowest surface energy of 8 endings of 5 low-index faces that aren't polar, each in its smallest cell, at chemical potentials midway between those of the film's equilibria with its two neighbouring solids. In rev-vdW-DF2's tests of this slab with Cl, CO and an adatom, a finer k-mesh than the energies' moved an energy of adsorption by up to 0.02 eV (1.2%), a wider cell (where the site was the same) by 0.01 eV (1.1%), and more held layers by 0.04 eV (2.9%), where the percentages are of those energies' mean size.", "method": "Plane-wave PAW DFT in our DFT code. rev-vdW-DF2 made the structures and vibrations, from starts that learned potentials proposed, and r²SCAN+rVV10, optB88-vdW and RPBE are single points on those structures. optB88-vdW is close kin to rev-vdW-DF2, so their agreement shows little, and RPBE has no dispersion, so it binds large fragments too weakly. A star marks what is adsorbed. Each fragment is alone in its cell on a clean face, where a film that grows is crowded and rough. Energies are electronic, with no zero-point energy unless they say so. The slab is Al32Ni32, with its lowest 32 atoms held, in a cell of 0.94 nm² by 27.5 Å, with a dipole correction. Its k-mesh is 2×2 shifted for structures and 3×3 for energies, which are extrapolated from a Gaussian smearing of 0.2 eV. Each energy had a search for lower electronic states. rev-vdW-DF2's also tested for a magnet, and the other methods have spin only where it found one. Wavenumbers are with the slab held still, so by the reduced mass the stretch of a bond to one of its atoms is too low, by up to about half where that atom is much the lighter. Reactants and products are each at their lowest found, and apart, from runs that aren't among those timed here. For a metal complex that any cycle doses, a whole silane, H2, O2, O3 and N2O, that is only among the forms in which it lands from the gas. Atoms count as bonded within 1.22 times the sum of their covalent radii plus 0.1 Å, and hollows of different stacking aren't told apart.", "search": "The learned potential PET-MAD began 36 scans and 80 guesses with the bonds half made, and refined the lowest. Another learned potential climbed from 32 copies of the lowest tops. DFT tried 2 of the lowest paths, and a lower one may exist. Moves between sites and conformers are taken to be faster than the step. One calculator jumped between all these structures, which is the likely cause of any warning on its trajectory's energy.", "known_errors": ["Against 15 barriers of small molecules on Ru, Rh, Ir and NiAl, derived from measurements (three are those of functionals that match molecular beams, one of them RPBE), the mean absolute error was 0.41 eV (46% of the mean size) in rev-vdW-DF2, 0.50 (55%) in r²SCAN+rVV10, 0.35 (39%) in optB88-vdW and 0.16 (18%) in RPBE. On average rev-vdW-DF2 put the 7 from the gas 0.56 eV (77%) too low, the 5 splittings on the surface 0.29 eV (31%) too low and the 3 recombinations 0.28 eV (22%) too high. In rev-vdW-DF2, 29 differences between them of over 0.2 eV (0.87 on average) were 58% off, and 86% had the right sign. So rev-vdW-DF2 missed our pass mark (0.2 eV and 25%, with differences under 50% off and 85% right in sign). RPBE met it. Trends between faces are barely tested. No measured case had a halogen, a precursor or a large ligand, or was on Mo or a silicide.", "In all 26 whole reactions that were checked against tabulated enthalpies (of metal halides, carbonyls and RuO₄), all four methods put the way from the gaseous precursor to the film too far uphill, by a mean 1.6 to 1.9 eV a molecule (47% to 57% of the mean size). Their spread doesn't show this error, and how it's shared among the steps is unknown.", "A random 162 steps were searched again on PET-MAD alone, about three times as hard and from another seed. In rev-vdW-DF2 its top was over 0.1 eV lower (about 14% of a typical barrier) in 24, and that much higher in 11. Only 10 of the lower ones were converged saddles that lead to the products, and those were at most 0.5 eV lower.", "As a test of the program alone, VASP made r²SCAN+rVV10 single points on the same structures for 1099 steps of smaller fragments without spin. Its barriers differed from our DFT code's by a mean 0.004 eV (0.6% of their mean size), and by at most 0.03."], "outcome": "On the lowest proposed path DFT couldn't converge this step's saddle, so the barrier is only an estimate, which may be too high or too low. The top is no stationary point: DFT relaxed it with its reacting coordinates held where PET-MAD's path was highest, and with springs on any other bond within the adsorbate that was about to part. Its distances from the slab were held too, as a first relaxation slid away from that point or was otherwise unsound. ", "reaction_energy_eV": {"rev-vdW-DF2": 0.38, "r²SCAN+rVV10": 0.51, "optB88-vdW": 0.28, "RPBE": 0.14, "range": "0.37 eV, 113% of their mean size (0.23 eV without RPBE)", "signs": "agree"}, "in_rev-vdW-DF2": {"apart": {"Al(CH3)3*": "Al to 2 Al and 2 Ni; C to 1 Al", "NiCl2*": "Ni to 2 Al and 2 Ni; Cl to 1 Al (×2)", "Al(CH3)3Cl*": "C to 1 Al; Cl to 1 Al", "NiCl*": "Ni to 2 Al and 2 Ni; Cl to 1 Al"}, "at_the_top": {"bonds_to_the_slab_Å": {"Al1–Ni(s)": [2.47, 2.7], "Al1–Al(s)": [2.88, 3.11], "C2–Ni(s)": [2.05], "Ni14–Al(s)": [2.25, 2.26], "Ni14–Ni(s)": [2.46, 2.66], "Cl15–Ni(s)": [2.57], "Cl16–Al(s)": [2.28], "Cl16–Ni(s)": [2.5]}, "own_bonds_Å": {"Al1–C2": 2.42, "Al1–C6": 1.99, "Al1–C10": 2.0, "Ni14–Cl15": 2.12}, "bader_charge_e": -1.56, "bader_charges_e": {"Al1": 2.09, "C2": -0.41, "C6": -0.69, "C10": -0.69, "Ni14": -0.57, "Cl15": -0.52, "Cl16": -0.74}, "work_function_eV": {"clean": 4.89, "with_it": 4.94}, "d_band_centre_of_the_bonded_atoms_when_clean_eV": -1.53, "largest_move_of_a_slab_atom_Å": 0.35, "wavenumbers_cm-1": "35i 41 46 65 70 78 96 105 130 136 160 165 173 181 201 204 210 226 248 263 344 391 540 579 617 625 650 674 691 713 1174 1186 1222 1362 1381 1385 1387 1401 1446 2848 2902 2920 2939 2971 2978 2988 2991 3021", "structure_Å": "Al1 0.00 0.00 2.09; C2 1.72 1.69 2.14; H3 2.00 2.76 2.24; H4 0.96 1.60 2.94; H5 2.60 1.11 2.47; C6 1.13 -1.30 3.08; H7 2.14 -1.50 2.68; H8 0.63 -2.28 3.14; H9 1.25 -0.92 4.11; C10 -1.39 0.91 3.20; H11 -2.35 1.16 2.72; H12 -1.61 0.17 3.99; H13 -1.03 1.83 3.69; Ni14 -0.21 -4.55 1.54; Cl15 1.59 -5.23 2.44; Cl16 -2.35 -1.78 1.99; Al(s) 2.10 -0.92 -0.01; Al(s) -1.31 1.45 -0.03; Ni(s) -0.34 -0.78 -0.23; Ni(s) 1.23 1.45 0.16; Al(s) -1.33 -5.70 -0.05; Al(s) 0.47 -3.16 -0.11; Ni(s) -2.04 -3.32 0.05; Ni(s) 1.30 -5.62 -0.08; Al(s) -2.97 -0.86 0.00"}}, "notes": ["Past the top further bonds part, to give Al(CH3)2Cl* + NiCl* + CH3*, so the path doesn't end at the equation's products, and any backward rate follows only from detailed balance."], "run_times": ["a search for a fragment's poses with the learned potential PET-MAD (77 atoms): 284 s on 16 vCPUs (AMD EPYC).", "a search for a step's saddles with the learned potential PET-MAD (80 atoms): 4,369 s on 16 vCPUs (AMD EPYC).", "rev-vdW-DF2 search for a saddle and its ends in our DFT code, with the learned potential PET-MAD choosing the steps (80 atoms): 3,804 s on 16 vCPUs (AMD EPYC).", "rev-vdW-DF2 relaxation of a slab in our DFT code (64 atoms): 23 s on 16 vCPUs (AMD EPYC).", "rev-vdW-DF2 single point on a slab in our DFT code, with a search for lower electronic states, 3 runs (64 to 80 atoms): 13 to 279 s each on 16 vCPUs (AMD EPYC).", "r²SCAN+rVV10 single point on a slab in our DFT code, with a search for lower electronic states, 2 runs (64 to 80 atoms): 83 to 165 s each on 16 vCPUs (AMD EPYC).", "optB88-vdW single point on a slab in our DFT code, with a search for lower electronic states, 2 runs (64 to 80 atoms): 24 to 47 s each on 16 vCPUs (AMD EPYC).", "RPBE single point on a slab in our DFT code, with a search for lower electronic states, 2 runs (64 to 80 atoms): 21 to 44 s each on 16 vCPUs (AMD EPYC).", "searches for saddles and their ends with a learned potential, and not DFT (80 atoms): 14 s on one shared H100.", "rev-vdW-DF2 relaxation of a held top in our DFT code, with the learned potential PET-MAD choosing the steps (80 atoms): 75 s on 16 vCPUs (AMD EPYC).", "rev-vdW-DF2 force constants of an adsorbate by finite differences in our DFT code, 3 runs (80 atoms): 396 to 623 s each on 16 vCPUs (AMD EPYC)."]}